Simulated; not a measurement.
{"property": "adsorption energy", "adsorbate": "B2H6", "adsorbate_name": "diborane", "adsorbate_formula": "H6B2", "surface": "bare cubic TaN(100), distorted", "definition": "The energy of the slab with one adsorbate, less those of the relaxed clean slab and the free adsorbate, so that a negative one means binding. It has no zero-point, thermal or spin–orbit term.", "method": "Plane-wave PAW DFT, with a dipole correction and Gaussian smearing of 0.2 eV, extrapolated to none. r²SCAN+rVV10 relaxed the slabs at a cutoff of 570 eV with a Γ-centred 3×3 mesh. rev-vdW-DF2, vdW-DF2 and RPBE each relaxed the lowest structure and its references again, with no search of its own (so a looser form may be lower in it) and with the slab scaled to its own lattice, at 510 eV (570 for vdW-DF2). The free adsorbate is in a box, at Γ with 0.01 eV of smearing. The DFT code's cutoffs are the middle of a smooth edge, and its single points have its search for lower electronic states. The slab's runs have no spin.", "slab": "The slab was cut from the bulk crystal, with 3 atomic layers. The lowest is held at the bulk's places. The best arrangements from annealing with the learned potential PET-MAD-S were at most 0.01 eV lower in DFT. Its cell has 48 Ta and 48 N, and one adsorbate on one side, which is 0.65 per nm².", "search": "The learned potential PET-MAD with D3 and another learned potential proposed poses from 240 starts and 48 further moves. DFT took a few steps in 12 trials, and went on to relax 5. The search was for the whole molecule, and didn't look for its reactions, whose products may lie much lower. Starts were put in contact, so a barrier may lie between the gas and a structure here.", "known_errors": "Against 5 measured energies of small molecules on RuO₂, IrO₂ and TiN, r²SCAN+rVV10 failed our check. It missed them by 0.47 eV on average (41% of their mean), mostly binding too strongly. The other methods' errors in the energies were 31% in rev-vdW-DF2, 17% in vdW-DF2 and 36% in RPBE. None of those adsorbates had B. Against the RPA on its own structures, on Cu, Ru, Mo and TiN, r²SCAN+rVV10 bound molecules more strongly by 0.42 eV on average (44%, in 38 cases), and atoms and radicals by 0.45 eV (12%, in 17). rev-vdW-DF2 did so by 21% and 13%. In 70 random cases, two searches that were at least as thorough as this one differed by over 0.05 eV in five (by up to 1.2 eV, or about 50%), and in a sixth only one of them found a minimum with the molecule whole. So a lower structure is missed in a few per cent or more. In 25 cases, 1.3 to 2 times the area moved the energy by 0.02 eV on average (1%), and 0.19 at most. On ten metallic faces two more held layers moved CO's and O's energies by 0.06 eV on average (2%), and by 0.13 at most. ", "notes": ["Real cubic TaN has vacancies. This perfect, thin slab distorts, which lifts one top N in four and lowers the energy by about 0.17 eV for each top Ta. That pattern is this cell's, not a measured one, and an adsorbate can change it.", "The energies here count from a higher, metastable form."], "adsorption_energy_eV": {"r²SCAN+rVV10": -0.67, "rev-vdW-DF2": -0.58, "vdW-DF2": -0.35, "RPBE": -0.02}, "agreement": "The 4 functionals agree on the sign. They span 0.65 eV, or 97% of r²SCAN+rVV10's value.", "lower_product_from_another_start": {"about": "So in r²SCAN+rVV10 the whole adsorbate is at best metastable. The barrier to this wasn't calculated and may be high, and other products may lie lower.", "binding": "1 of its B is bonded to 1 N and 1 Ta of the surface; 2 of its H are each bonded to 1 Ta of the surface; 1 of its B is bonded to 1 Ta of the surface. It has rearranged. Within the adsorbate 1 B–H bond opened.", "energy_from_the_same_zero_eV": {"r²SCAN+rVV10": -1.91, "rev-vdW-DF2": -1.64, "vdW-DF2": -1.38, "RPBE": -0.93}}, "in_r²SCAN+rVV10": {"geometry": {"about": "A bond here is a distance within 0.4 Å of the sum of two covalent radii, or 0.3 Å with H.", "binding": "2 of its H are each bonded to 1 Ta of the surface.", "bonds_to_the_surface": {"adsorbate H (which had bonds to 1 B) to surface Ta (which had 5 N among its neighbours)": {"ang": [2.15, 2.15], "bond_index_ICOBI": [0.1, 0.1]}}, "height_of_its_lowest_B_over_the_outermost_N_ang": 2.23, "its_most_changed_bonds_free_and_adsorbed_ang": {"B–H": [[1.188, 1.214], [1.188, 1.213], [1.313, 1.327], [1.313, 1.327]]}, "largest_move_in_the_slab_but_for_H_ang": {"N": 0.09}, "shortest_distance_to_its_periodic_images_ang": 9.37}, "parts_of_the_energy_eV": {"straining_the_slab": 0.1, "straining_the_adsorbate": 0.06, "joining_the_two_in_those_shapes": -0.83}, "rVV10's_term_within_the_whole_eV": -0.29, "bader_charges_e": {"net_on_the_adsorbate's_atoms": -0.17, "at_its_closest_bonds_before_and_after": {"adsorbate H (which had bonds to 1 B)": [-0.61, -0.66], "surface Ta (which had 5 N among its neighbours)": [1.81, 1.82]}}, "dipole_of_the_free_adsorbate_debye": 0.0, "work_function_clean_and_covered_eV": [3.35, 3.24], "d_band_centre_of_the_clean_site_from_the_fermi_level_eV": {"Ta": 0.54}, "other_relaxed_structures": [{"binding": "2 of its H are each bonded to 1 Ta of the surface; 2 of its B are each bonded to 1 Ta of the surface.", "closest_bonds": ["adsorbate H (which had bonds to 1 B) to surface Ta (which had 5 N among its neighbours), 2.06 Å", "adsorbate H (which had bonds to 1 B) to surface Ta (which had 5 N among its neighbours), 2.06 Å"], "energy_from_the_same_zero_eV": -0.66}, {"binding": "2 of its H are each bonded to 1 Ta of the surface; 2 of its B are each bonded to 1 Ta of the surface.", "closest_bonds": ["adsorbate H (which had bonds to 1 B) to surface Ta (which had 5 N among its neighbours), 2.11 Å", "adsorbate H (which had bonds to 1 B) to surface Ta (which had 5 N among its neighbours), 2.12 Å"], "energy_from_the_same_zero_eV": -0.59}], "structure": {"about": "In Å, from the slab's nearest atom, with z along the outward normal.", "cell_ang": [[12.409, 0.0, 0.0], [0.0, 12.409, 0.0], [0.0, 0.0, 26.0]], "adsorbate": ["B 0.23 -0.73 2.88", "H -0.48 -0.15 2.09", "H -0.55 -1.60 3.49", "H 0.81 -0.08 3.69", "B 0.23 -2.48 2.88", "H 0.82 -3.12 3.69", "H 1.04 -1.61 2.33", "H -0.48 -3.06 2.09"], "nearest_atoms_of_the_slab": ["Ta 0.00 0.00 0.00", "Ta 0.01 -3.23 0.00", "N 1.52 -1.61 0.21", "N -1.64 -1.61 0.08", "N -1.70 1.50 0.09", "N -1.70 -4.73 0.09", "N 1.43 1.52 0.63", "N 1.44 -4.74 0.65", "Ta 2.88 0.08 -0.01", "Ta 2.87 -3.31 -0.01", "Ta -3.34 -0.14 -0.04", "Ta -3.34 -3.09 -0.04", "Ta 0.01 2.97 -0.04", "Ta 0.01 -6.19 -0.04"]}}, "as_the_other_functionals_relaxed_it": {"rev-vdW-DF2": {"lattice_longer_by_percent": 0.4, "binding": "2 of its H are each bonded to 1 Ta of the surface; 2 of its B are each bonded to 1 Ta of the surface.", "bond_from_its_H_to_Ta_ang": 2.08}, "vdW-DF2": {"lattice_longer_by_percent": 2.9, "binding": "Its H is near enough to the surface's Ta for a long or partial bond.", "distance_from_its_H_to_Ta_ang": 2.37, "note": "Relaxed again without the adsorbate, its slab ended 0.05 eV below its first form in this functional, and its energies count from that lower one."}, "RPBE": {"lattice_longer_by_percent": 1.2, "binding": "No atom of it is within bonding distance of the surface, and it has no ordinary hydrogen bond.", "distance_from_its_H_to_Ta_ang": 4.62}}, "orbital_levels_from_the_vacuum_eV": {"about": "An empty level within 1.2 eV of the vacuum is left out.", "r²SCAN+rVV10": {"free_adsorbate": {"highest_filled": -8.14, "lowest_empty": -1.6}}}, "runs_below": "They are those on the slab with its adsorbate, and any that ran out of memory. The references' had like inputs, and are left out with their warnings. The first steps were stopped after six on purpose, which the DFT code can call a failure.", "run_times": ["run in the DFT code that needed more memory, 22 runs: 126 to 700 s each on 8 vCPUs (AMD EPYC).", "relaxations with a learned potential, and not DFT (104 atoms): 28 s on one shared H100.", "search for poses with the learned potential PET-MAD-S 1.6.0 and D3 (104 atoms): 1,073 s on 16 vCPUs (AMD EPYC).", "r²SCAN+rVV10 first steps from several poses in the DFT code, 4 runs (104 atoms): 980 to 2,719 s each on 16 vCPUs (AMD EPYC).", "r²SCAN+rVV10 relaxation, 5 runs (104 atoms): 616 to 1,702 s each on 16 vCPUs (AMD EPYC).", "r²SCAN+rVV10 single point, 5 runs (104 atoms): 558 to 1,014 s each on 16 vCPUs (AMD EPYC).", "rev-vdW-DF2 relaxation, 2 runs (104 atoms): 648 to 732 s each on 16 vCPUs (AMD EPYC).", "rev-vdW-DF2 single point, 2 runs (104 atoms): 169 to 171 s each on 16 vCPUs (AMD EPYC).", "vdW-DF2 relaxation, 2 runs (104 atoms): 970 to 1,469 s each on 16 vCPUs (AMD EPYC).", "vdW-DF2 single point, 2 runs (104 atoms): 217 to 235 s each on 16 vCPUs (AMD EPYC).", "RPBE relaxation, 2 runs (104 atoms): 449 to 1,756 s each on 16 vCPUs (AMD EPYC).", "RPBE single point, 2 runs (104 atoms): 164 to 202 s each on 16 vCPUs (AMD EPYC)."]}